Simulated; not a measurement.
{"material": "amorphous SiO₂/largely crystalline HfO₂ with an oxide layer of 50% Mo and 50% Yb", "family": "dipole layers between amorphous silica and largely crystalline hafnia", "design": {"dopant": "Yb", "codopant": "Mo", "share": 50}, "added_cations_1e14_per_cm2": {"Mo": 3.63, "Yb": 3.63}, "method": "Learned potentials made this structure. NEP89 quenched the two films, and PET-MAD relaxed them, and then, with every mass set to 25 u, melted the middle of the stack at 5000 K, held it at 3200 K for 4.5 ps, cooled it to 1400 K in 9 ps and then to 100 K, and relaxed it. r²SCAN in VASP at 420 eV (PAW, Γ point, dipole correction) then relaxed it for up to 12 steps, towards 0.12 eV/Å. Atoms tagged 0 stayed where the potentials put them, and those tagged 2 moved as one body. A threshold shift is the vacuum step of a blank, which is the same stack with a layer of HfO₂, less this stack's. The learned potential is poor for open 4f shells, so it melted Lu in place of Yb, and only the DFT relaxation tells the two apart. There Yb is trivalent, with its 4f electrons held in the core, so their levels are left out of the gap. Our DFT code has no PAW file of Eu, Gd or Yb with 4f in the core, so VASP calculated these cells. The undoped ones are our DFT code's.", "check_against_measurements": "This method missed its check: for six elements, differences between mean shifts were 0.32 V off, where 0.25 was allowed and predicting no change gives 0.44. That supports a large change's direction, and not its size. The other quantities are unchecked. No measured shift was compared for Mo. No measured shift was compared for Yb.", "limits": "There is no silicon channel, gate metal or fixed charge, and the layer was put at the interface by hand. The potentials have no explicit long-range electrostatics. PET-MAD's energies favour large dipoles more than r²SCAN's do, so it probably exaggerates differences between layers. The slab's free faces can set its gap. The melt's height is fixed by an assumed volume for each oxide, which the added thickness mostly repeats.", "note": "This is one small glass. Its step scatters from glass to glass by 0.6 to 1.2 V, depending on the layer, so only the mean of many is a prediction. A state's shares are of its weight inside VASP's PAW spheres, and another division would give other shares.", "zero_of_the_shifts": "The blank only adds HfO₂ to HfO₂, which should shift nothing, yet its vacuum step lies 0.26 ± 0.05 V from that of the stack with no layer, for an unknown cause. So the zero of these shifts is unsure by about that much, and those from the blank were mostly more negative than the measured ones. This layer's mean shift is negative from the blank and positive from the stack with no layer, so the calculation doesn't show which way it moves a threshold.", "threshold_shift_of_all_cells_V": {"mean": -0.118, "standard_error": 0.078, "cells": 128, "mean_from_the_stack_with_no_layer": 0.147}, "r2SCAN": {"vacuum_step_hafnia_less_silica_eV": -1.401, "slab_gap_eV": 2.539, "highest_filled_state_shares": {"O": 0.95, "Si": 0.0, "Hf": 0.05, "Mo": 0.0, "Yb": 0.0}, "lowest_empty_state_shares": {"O": 0.26, "Si": 0.0, "Hf": 0.04, "Mo": 0.67, "Yb": 0.02}, "threshold_shift_V": -0.124, "largest_force_left_eV_per_angstrom": 0.24, "dopants": {"Mo": {"effective_coordination_number": 4.32, "oxygen_bond_angstrom": 1.82, "share_of_its_oxygens_on_Si": 0.11, "share_of_its_oxygens_on_Hf": 0.44}, "Yb": {"effective_coordination_number": 4.96, "oxygen_bond_angstrom": 2.191, "share_of_its_oxygens_on_Si": 0.21, "share_of_its_oxygens_on_Hf": 0.47}}, "Si_O_Si_bridges": 45, "oxygens_on_one_Si": 6, "O_O_bonds": 0}, "structure_from_the_learned_potentials": {"cell_angstrom": [10.5, 10.5, 30.0], "elements": "O Si Si O O O Si O O O O Si O Si Si O Si Si O O O Si Si O O O O O O O O O Si O O O Si Si O O O Si O O O O Si O Si O Si O O O O Si O O Si Si O O Si Si O O Si O Si O O O Hf O O Hf O O Hf O O O Hf Hf Hf O O Hf O O Hf O O Hf O O O Hf O O O O O O Hf Hf O O O O O O O O O O O Hf Hf O O O O O O Hf Hf O O Hf O O Hf Hf Hf O O O O Hf O Hf Hf Hf O Mo O Yb Mo O O O Mo O O O O O O O O O Yb O Yb Yb O Mo O O", "tags": "11011110011110101111101110110111100101000000001100000110011111001001000012212211222112212211122211111112211121121222122111212212221122222111122111111111111111111111111111", "positions_angstrom": [[1.558, 2.48, 9.499], [1.703, 7.991, 9.38], [0.545, 3.571, 8.862], [0.788, 2.778, 12.04], [10.432, 4.374, 10.143], [8.658, 3.235, 11.761], [4.73, 2.299, 11.477], [4.433, 6.752, 5.276], [5.133, 9.379, 5.771], [8.708, 9.145, 10.53], [4.854, 5.494, 9.508], [9.695, 6.363, 13.466], [1.829, 3.669, 18.618], [8.955, 9.348, 6.912], [5.043, 10.019, 12.227], [5.259, 4.156, 5.331], [9.365, 7.668, 10.686], [7.298, 4.916, 14.189], [0.368, 7.642, 10.171], [5.068, 1.808, 9.97], [10.292, 5.036, 12.771], [8.358, 6.497, 8.166], [2.312, 9.652, 11.699], [5.938, 3.162, 12.069], [3.325, 3.082, 11.424], [4.256, 7.725, 7.713], [8.48, 6.012, 14.508], [9.243, 7.321, 12.248], [6.817, 6.023, 8.089], [4.741, 1.077, 12.532], [7.671, 3.368, 14.618], [6.155, 9.576, 13.306], [5.854, 0.476, 9.485], [9.848, 2.943, 7.888], [9.446, 10.3, 8.126], [3.667, 9.229, 12.512], [4.066, 5.213, 5.71], [1.962, 2.256, 11.055], [5.896, 3.523, 7.742], [5.955, 1.586, 5.816], [10.474, 4.151, 5.599], [6.244, 3.152, 6.196], [1.408, 8.662, 7.949], [2.59, 8.597, 5.708], [10.284, 9.016, 5.986], [8.441, 7.936, 7.486], [7.227, 3.959, 11.551], [9.845, 0.859, 10.667], [6.064, 0.06, 6.43], [7.864, 3.404, 6.009], [1.165, 8.214, 6.416], [2.559, 4.74, 5.262], [1.379, 4.453, 7.765], [7.444, 0.721, 9.515], [2.301, 0.746, 11.406], [1.242, 4.994, 6.213], [0.971, 6.608, 6.245], [2.494, 6.588, 9.266], [10.151, 3.858, 11.675], [8.924, 0.069, 9.655], [5.509, 9.863, 10.655], [7.089, 4.207, 9.978], [9.262, 3.897, 6.674], [3.867, 6.323, 8.502], [2.56, 9.021, 10.231], [5.434, 0.229, 7.93], [4.122, 8.143, 6.115], [8.632, 6.588, 9.751], [6.134, 4.733, 8.803], [9.126, 5.378, 7.316], [7.634, 10.082, 6.273], [3.843, 5.244, 7.308], [5.389, 10.252, 17.303], [5.522, 7.737, 22.922], [5.521, 10.46, 22.728], [9.052, 10.298, 20.615], [9.022, 7.736, 22.92], [7.274, 5.25, 24.683], [0.306, 2.283, 19.26], [7.235, 1.169, 20.979], [9.024, 10.46, 22.728], [0.271, 2.81, 24.733], [9.022, 3.958, 24.31], [2.248, 10.344, 20.665], [7.332, 7.784, 19.572], [3.771, 5.251, 24.683], [9.02, 2.486, 22.92], [5.475, 5.264, 20.557], [3.771, 8.059, 24.735], [7.272, 2.809, 24.738], [9.096, 4.981, 20.646], [1.811, 6.432, 19.105], [5.9, 5.084, 15.024], [9.023, 9.207, 24.312], [0.272, 8.059, 24.734], [0.273, 0.001, 24.685], [0.526, 9.145, 20.525], [2.051, 5.14, 20.503], [8.214, 0.101, 16.056], [0.144, 1.77, 17.117], [6.01, 9.091, 18.79], [5.593, 1.134, 18.838], [9.776, 1.327, 14.157], [0.271, 5.251, 24.683], [2.023, 3.957, 24.309], [9.154, 2.05, 15.802], [5.812, 6.426, 18.958], [3.832, 1.131, 21.141], [7.272, 10.5, 24.685], [0.311, 3.839, 20.683], [7.294, 6.373, 21.112], [9.024, 5.21, 22.725], [6.328, 8.504, 16.051], [2.023, 10.46, 22.728], [5.523, 5.211, 22.727], [5.523, 2.486, 22.922], [3.792, 9.193, 20.404], [5.523, 3.957, 24.31], [7.272, 6.622, 23.209], [0.188, 6.376, 21.071], [0.976, 8.788, 17.57], [0.225, 1.153, 21.058], [2.023, 2.485, 22.92], [7.634, 5.709, 16.999], [3.772, 2.81, 24.736], [3.772, 1.37, 23.211], [7.24, 2.304, 19.14], [7.273, 8.059, 24.737], [2.021, 5.211, 22.726], [2.022, 9.207, 24.31], [7.484, 2.392, 17.107], [1.809, 0.915, 19.005], [0.271, 6.621, 23.209], [5.523, 9.207, 24.312], [0.271, 1.371, 23.21], [2.022, 7.737, 22.918], [3.772, 0.001, 24.686], [5.848, 0.656, 15.475], [9.008, 6.37, 19.146], [0.244, 7.656, 19.225], [3.594, 9.901, 17.132], [7.271, 1.371, 23.211], [3.772, 6.622, 23.209], [5.444, 10.317, 20.595], [9.307, 3.92, 18.67], [9.276, 5.241, 17.302], [0.972, 9.272, 12.441], [5.905, 2.852, 15.804], [1.168, 7.941, 15.839], [3.566, 2.36, 16.736], [7.183, 5.207, 12.583], [3.382, 5.213, 16.901], [7.154, 9.679, 14.935], [0.32, 7.044, 14.424], [3.761, 6.196, 21.148], [8.989, 1.28, 19.185], [8.541, 9.172, 13.992], [5.439, 3.968, 17.678], [8.957, 8.895, 19.096], [2.763, 7.396, 15.808], [9.787, 4.102, 16.081], [3.936, 4.104, 19.757], [9.821, 10.457, 12.606], [10.428, 6.61, 17.044], [1.736, 0.303, 16.966], [5.434, 6.128, 16.853], [7.169, 3.949, 20.294], [3.513, 3.76, 17.845], [7.242, 9.139, 21.018], [1.233, 9.555, 15.175]]}, "structure_after_r2SCAN": {"cell_angstrom": [10.5, 10.5, 30.0], "elements": "O Si Si O O O Si O O O O Si O Si Si O Si Si O O O Si Si O O O O O O O O O Si O O O Si Si O O O Si O O O O Si O Si O Si O O O O Si O O Si Si O O Si Si O O Si O Si O O O Hf O O Hf O O Hf O O O Hf Hf Hf O O Hf O O Hf O O Hf O O O Hf O O O O O O Hf Hf O O O O O O O O O O O Hf Hf O O O O O O Hf Hf O O Hf O O Hf Hf Hf O O O O Hf O Hf Hf Hf O Mo O Yb Mo O O O Mo O O O O O O O O O Yb O Yb Yb O Mo O O", "tags": "11011110011110101111101110110111100101000000001100000110011111001001000012212211222112212211122211111112211121121222122111212212221122222111122111111111111111111111111111", "positions_angstrom": [[1.574, 2.495, 9.516], [1.716, 8.042, 9.39], [0.545, 3.571, 8.862], [0.795, 2.876, 12.032], [10.479, 4.434, 10.121], [8.718, 3.415, 11.82], [4.784, 2.372, 11.474], [4.433, 6.752, 5.276], [5.133, 9.379, 5.771], [8.599, 9.154, 10.343], [4.85, 5.483, 9.51], [9.826, 6.605, 13.402], [2.018, 4.131, 18.563], [8.955, 9.348, 6.912], [5.085, 10.087, 12.228], [5.259, 4.156, 5.331], [9.344, 7.766, 10.63], [7.398, 5.185, 14.127], [0.372, 7.734, 10.174], [5.083, 1.876, 9.964], [10.428, 5.255, 12.719], [8.358, 6.497, 8.166], [2.332, 9.662, 11.711], [5.993, 3.228, 12.09], [3.352, 3.12, 11.432], [4.256, 7.725, 7.713], [8.59, 6.261, 14.418], [9.231, 7.486, 12.204], [6.817, 6.023, 8.089], [4.727, 1.144, 12.508], [7.79, 3.654, 14.585], [6.187, 9.701, 13.335], [5.871, 0.539, 9.468], [9.848, 2.943, 7.888], [9.446, 10.3, 8.126], [3.705, 9.291, 12.506], [4.066, 5.213, 5.71], [1.985, 2.318, 11.07], [5.896, 3.523, 7.742], [5.955, 1.586, 5.816], [10.474, 4.151, 5.599], [6.244, 3.152, 6.196], [1.408, 8.662, 7.949], [2.59, 8.597, 5.708], [10.284, 9.016, 5.986], [8.441, 7.936, 7.486], [7.258, 4.071, 11.558], [9.819, 0.902, 10.642], [6.064, 0.06, 6.43], [7.864, 3.404, 6.009], [1.165, 8.214, 6.416], [2.559, 4.74, 5.262], [1.379, 4.453, 7.765], [7.45, 0.831, 9.469], [2.149, 0.799, 11.56], [1.242, 4.994, 6.213], [0.971, 6.608, 6.245], [2.518, 6.635, 9.305], [10.209, 4.032, 11.68], [8.893, 0.102, 9.634], [5.539, 9.942, 10.654], [7.104, 4.219, 9.975], [9.262, 3.897, 6.674], [3.867, 6.323, 8.502], [2.571, 9.117, 10.212], [5.434, 0.229, 7.93], [4.122, 8.143, 6.115], [8.679, 6.589, 9.744], [6.134, 4.733, 8.803], [9.126, 5.378, 7.316], [7.634, 10.082, 6.273], [3.843, 5.244, 7.308], [5.563, 10.643, 17.213], [5.676, 8.201, 22.786], [5.675, 10.924, 22.592], [9.227, 10.742, 20.492], [9.176, 8.2, 22.784], [7.428, 5.714, 24.547], [0.489, 2.736, 19.168], [7.346, 1.638, 20.878], [9.178, 10.924, 22.593], [0.425, 3.274, 24.597], [9.176, 4.421, 24.174], [2.397, 10.807, 20.546], [7.495, 8.239, 19.465], [3.925, 5.715, 24.547], [9.174, 2.95, 22.784], [5.639, 5.729, 20.441], [3.925, 8.523, 24.599], [7.425, 3.273, 24.603], [9.264, 5.447, 20.532], [1.952, 6.893, 18.995], [6.027, 5.395, 14.993], [9.177, 9.67, 24.176], [0.426, 8.522, 24.599], [0.427, 0.465, 24.55], [0.672, 9.616, 20.381], [2.219, 5.607, 20.384], [8.402, 0.484, 15.982], [0.301, 2.22, 17.101], [6.122, 9.503, 18.708], [5.749, 1.534, 18.726], [10.145, 1.771, 14.269], [0.425, 5.715, 24.547], [2.176, 4.42, 24.174], [9.307, 2.453, 15.806], [5.999, 6.866, 18.837], [3.984, 1.583, 21.012], [7.426, 10.963, 24.55], [0.466, 4.315, 20.58], [7.44, 6.85, 20.994], [9.178, 5.674, 22.59], [6.575, 8.864, 16.026], [2.177, 10.923, 22.592], [5.676, 5.675, 22.591], [5.676, 2.95, 22.787], [3.934, 9.653, 20.299], [5.676, 4.421, 24.174], [7.425, 7.086, 23.074], [0.329, 6.853, 20.946], [1.139, 9.224, 17.454], [0.413, 1.606, 20.945], [2.176, 2.949, 22.785], [7.76, 6.07, 16.913], [3.926, 3.274, 24.6], [3.926, 1.834, 23.075], [7.364, 2.745, 19.089], [7.426, 8.522, 24.601], [2.175, 5.674, 22.591], [2.176, 9.67, 24.175], [7.616, 2.762, 17.076], [1.974, 1.358, 18.879], [0.425, 7.085, 23.073], [5.677, 9.671, 24.176], [0.424, 1.834, 23.074], [2.175, 8.201, 22.783], [3.926, 0.464, 24.551], [6.051, 1.017, 15.363], [9.152, 6.83, 19.031], [0.386, 8.108, 19.101], [3.764, 10.356, 16.984], [7.425, 1.835, 23.076], [3.925, 7.086, 23.073], [5.582, 10.759, 20.485], [9.49, 4.383, 18.575], [9.425, 5.66, 17.2], [0.989, 9.251, 12.427], [6.024, 3.218, 15.806], [1.273, 8.333, 15.72], [3.761, 2.804, 16.643], [7.183, 5.375, 12.518], [3.601, 5.669, 16.844], [7.33, 10.071, 14.844], [0.421, 7.347, 14.352], [3.924, 6.66, 21.02], [9.141, 1.766, 19.143], [8.696, 9.757, 13.776], [5.62, 4.365, 17.677], [9.106, 9.354, 18.98], [2.874, 7.809, 15.666], [9.945, 4.512, 15.99], [4.103, 4.554, 19.7], [10.263, 10.949, 12.661], [10.562, 7.063, 16.952], [1.884, 0.726, 16.837], [5.622, 6.596, 16.748], [7.34, 4.421, 20.189], [3.705, 4.199, 17.78], [7.412, 9.611, 20.888], [1.319, 9.955, 15.04]]}, "run_times": ["melt and quench of 2 cells with the learned potential PET-MAD, 64 runs (170 atoms): 2,215 to 4,688 s each on 4 vCPUs (AMD EPYC, Intel Xeon).", "r²SCAN relaxation in VASP, 128 runs (170 atoms): 1,305 to 7,396 s each on 16 vCPUs (AMD EPYC, Intel Xeon).", "HSE06 single point in VASP, 4 runs (170 atoms): 1,923 to 3,424 s each on 16 vCPUs (AMD EPYC, Intel Xeon)."]}